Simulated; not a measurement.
{"formula": "Hf2CuAl3", "space_group": "R-3m", "property": "phonon-limited electrical resistivity", "method": {"name": "An attempt at harmonic phonons and their coupling to the electrons by linear response in r²SCAN, without spin–orbit coupling, and then at the Boltzmann equation, whose result our own script scales to the converged plasma energy", "program": "dft", "known_error": "In our tests it gave 0.35 to 1.6 times the measured resistivities of 37 compounds, and typically 0.85 times."}, "notes": ["The DFT code relaxed the crystal again in r²SCAN, where its volume is the same. Linear response gave its harmonic phonons and their coupling to the electrons, on a mesh that stands for a supercell 12 Å wide. The electrons' smearing of 0.4 eV, with which the phonons were calculated, can hide a weak charge-density wave. For the sums over the Fermi surface, the phonons and their coupling were interpolated onto a much denser mesh."], "caution": "Some of these results are doubtful; see the notes after them.", "structure": {"cell": {"a": 5.243, "c": 12.404}, "sites": [["Hf", "6c", 0, 0, 0.3752], ["Cu", "3a", 0, 0, 0], ["Al", "9d", 0.5, 0, 0.5]], "relaxed_in": "r²SCAN", "starting_structure": "a calculated one from the Materials Project"}, "values": {"resistivity_300K_microohm_cm": null}, "ground_state": {"method": "r²SCAN", "program": "dft", "energy_above_hull_meV_per_atom": 0, "magnetic_order": "ferromagnetic", "kind_of_order_is_decided_in_this_method": false}, "notes_on_the_results": {"notes": ["No value is given. The ground state has moments, which a run in PBEsol didn't keep, and this calculation is of the crystal without them.", "The run's numbers follow all the same. They may be far off.", "By the Boltzmann equation, phonons give a perfect crystal 28.4 μΩ cm at 300 K, as the inverse of its mean conductivity. It is 29.5 in the plane of a and b, and 26.4 along c.", "Carriers, in r²SCAN: a plasma energy of 3.79 eV, 0.78 states per eV per atom at the Fermi level, and a root mean square speed of 0.34 × 10⁶ m/s. The plasma energy is a root mean square over directions. It is 3.78 in the plane of a and b, and 3.82 along c. The density of states is averaged over much less than 0.1 eV, and a mean over that range differs from it.", "Scattering: λ = 0.33, and λ_tr = 0.39 with each collision counted by how much it turns the current. Half of λ_tr comes from phonons under 14.8 meV. The lifetime, by Drude's formula, is 12.0 fs.", "In μΩ cm, the resistivity is 1207 λ_tr over the square of the plasma energy in eV, times 0.94 for how fully 300 K excites the phonons, and times 0.93 for the rest: the current favours the states that scatter least, and the bands change within kT of the Fermi level. With only the temperature and the phonons' excitation changed, as in Ziman's formula, it rises by 0.369% per K at 300 K, and falls to 4.34 μΩ cm at 77 K, where that formula errs high. Half of the resistivity at 77 K comes from phonons under 14.1 meV.", "The mean free path, weighted by the current, is 5.38 nm. A square wire 8 nm wide along c, the best of three directions at right angles, would have 42.3 μΩ cm, if its walls scatter every electron diffusely. Wires in other directions may differ: in our two tests on cubic metals, they gave up to 7% more in NiAl, and about twice as much in ReO₃.", "By Drude's formula, the resistivity is scaled from the plasma energy on the Fermi surface's mesh to the converged one. The mean free path isn't scaled, and its change with the mesh isn't given. With an eighth of the points on the mesh for the Fermi surface, the resistivity comes out within 1%, and the wire's differs by under 1%. The full mesh's density of states is within 3% of the converged one. The phonons' own mesh wasn't refined. At q = (0, 0, 1.5) and q = (0.5, 0, 0.5) in the reciprocal axes of the cell that is given, where a distortion would double the primitive cell, the phonons are merely interpolated, so an instability there could be missed.", "The remaining notes are on the crystal's structure and ground state.", "The magnetic order is undecided, since the lowest states are too close to rank with confidence. DFT often gives a metal weak moments that the real one lacks, so this one's may not be real."]}, "run_times": {"this_property": ["r²SCAN single point, 2 runs (6 atoms): 2 s (98 k-points) and 9 s (1,024 k-points) on 4 vCPUs.", "r²SCAN relaxation (6 atoms, 432 k-points, 2 steps): 9 s on 4 vCPUs (Intel Xeon 6975P-C).", "r²SCAN DFPT electron–phonon coupling with its ground state, Boltzmann resistivity and Eliashberg equations (6 atoms, 432 k-points, 16-point q-mesh, 8,192-point fine k- and q-mesh): 15 min on 60 vCPUs (Intel Xeon).", "Together these used 15 vCPU-hours."]}}